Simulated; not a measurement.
{"formula": "C12H11N3OS", "space_group": "P-1", "property": "band gap", "method": {"name": "HSE06, without phonons or spin–orbit coupling, but for the values that name the coupling", "program": "dft", "known_error": ""}, "notes": ["Coordinates of k are in the reciprocal axes of the conventional cell."], "values": {"band_gap_eV": 3.2, "gap_type": "direct", "valence_top_at": "zone-boundary point k = (0.5, 0, 0.5)", "conduction_bottom_at": "zone-boundary point k = (0.5, 0, 0.5)", "least_direct_gap_eV": 3.2, "band_gap_with_spin_orbit_eV": 3.2}, "structure": {"cell": {"a": 3.733, "b": 10.534, "c": 14.204, "alpha": 75.49, "beta": 83.19, "gamma": 79.43}, "sites": [["C", "2i", 0.0028, 0.1752, 0.222], ["C", "2i", 0.0114, 0.3329, 0.7449], ["C", "2i", 0.0592, 0.7303, 0.6397], ["C", "2i", 0.1202, 0.7168, 0.7368], ["C", "2i", 0.1227, 0.1486, 0.4108], ["C", "2i", 0.1654, 0.707, 0.1585], ["C", "2i", 0.184, 0.2297, 0.6908], ["C", "2i", 0.2127, 0.6281, 0.5834], ["C", "2i", 0.2191, 0.8323, 0.1061], ["C", "2i", 0.2425, 0.0481, 0.3619], ["C", "2i", 0.3954, 0.8329, 0.0124], ["C", "2i", 0.4764, 0.7085, -0.0055], ["H", "2i", 0.0491, 0.8184, 0.8529], ["H", "2i", 0.0852, 0.2546, 0.6179], ["H", "2i", 0.1267, 0.1315, 0.7284], ["H", "2i", 0.1388, 0.9198, 0.1354], ["H", "2i", 0.1699, 0.1342, 0.4868], ["H", "2i", 0.2657, 0.6255, 0.7786], ["H", "2i", 0.325, 0.4333, 0.5823], ["H", "2i", 0.3869, 0.953, 0.3995], ["H", "2i", 0.3873, 0.3201, 0.0701], ["H", "2i", 0.4801, 0.2255, 0.6816], ["H", "2i", 0.4603, 0.921, 0.9597], ["O", "2i", 0.3635, 0.6631, 0.5006], ["N", "2i", 0.0115, 0.4592, 0.7117], ["N", "2i", 0.185, 0.0597, 0.2689], ["N", "2i", 0.1894, 0.4988, 0.6227], ["S", "2i", 0.3358, 0.5906, 0.0909]], "relaxed_in": "r²SCAN+rVV10", "starting_structure": "a measured one from the Crystallography Open Database"}, "ground_state": {"method": "r²SCAN+rVV10", "program": "dft", "energy_above_hull_meV_per_atom": 255, "band_gap_eV": 2.43, "magnetic_order": "none"}, "notes_on_the_results": {"notes": ["The valence bands are as high at the zone-boundary point k = (0.5, 0, 0), to within 0.01 eV.", "Spin–orbit coupling doesn't change the gap in r²SCAN on this structure, and so is taken not to change HSE06's.", "The remaining notes are on the crystal's structure and ground state.", "Its volume ends 7% smaller than in the measured structure from which it began. The calculation leaves out thermal and zero-point expansion."]}, "run_times": {"this_property": ["HSE06 single point with band energies (56 atoms, 24 k-points, bands at 4 k-points): 28 s on 32 vCPUs (AMD EPYC).", "r²SCAN single point, 2 runs (56 atoms): 5 s (20 k-points) and 22 s (84 k-points) on 16 vCPUs.", "r²SCAN single point with band energies, 2 runs (56 atoms, 20 k-points): 10 s (bands at 39 k-points) and 16 s (bands at 72 k-points) on 16 vCPUs (AMD EPYC).", "r²SCAN+SOC single point with band energies (56 atoms, 20 k-points, with a search for the band edges over many further k-points): 28 s on 16 vCPUs (Intel Xeon).", "Together these used 37 vCPU-minutes.", "Of these, the runs added for a study of the band edges with spin–orbit coupling (methods run: r²SCAN, r²SCAN+SOC) used 22 vCPU-minutes.", "A calculation may also rest on runs that weren't added for it."]}}